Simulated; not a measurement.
{"material": "amorphous Hf₆₇Lu₁₈Ta₉La₆ oxide", "nominal_atomic_percent": {"Hf": 22.91, "La": 2.05, "Lu": 6.15, "O": 65.81, "Ta": 3.08}, "how_its_cells_were_made": "The learned potential PET-MAD-S 1.6 cooled 6 melts of about 100 atoms (starting temperature 4100 to 4500 K) at 91 to 290 K/ps, with its pressure corrected to DFT's, to 45% of their starting temperature, and then to 300 K in a few ps. VASP, in r²SCAN+rVV10 without spin, then relaxed each glass's atoms and volume at 0 K. Springs kept the hot anions from pairing. So fast a quench leaves more disorder than a real glass has, and the composition may really crystallise or unmix.", "cell": "Number 3 of 6. One cell's values scatter about the glass's.", "atoms_in_the_cell": {"Hf": 23, "La": 2, "Lu": 7, "O": 67, "Ta": 3}, "structure": {"method": "A learned potential's quench, last relaxed in r²SCAN+rVV10 by our DFT code.", "cubic_cell_side_angstrom": 10.852, "positions_angstrom": {"Hf": [[4.54, 3.76, 3.06], [6.11, 3.38, 0.09], [7.57, 8.86, 0.88], [7.58, 2.62, 2.76], [4.42, 1.07, 5.72], [4.19, 6.06, 5.96], [2.37, 3.05, 7.71], [5.64, 4.99, 8.4], [9.9, 9.47, 8.6], [7.39, 6.03, 3.21], [2.08, 9.63, 2.66], [5.54, 1.06, 8.74], [4.63, 0.54, 1.07], [0.72, 5.98, 8.09], [5.0, 8.78, 8.99], [9.86, 0.91, 3.23], [1.04, 1.15, 10.81], [10.09, 2.32, 7.89], [6.97, 3.16, 5.83], [7.29, 6.98, 6.38], [2.73, 3.9, 10.81], [1.96, 8.87, 10.14], [2.33, 8.66, 6.42]], "La": [[10.06, 4.61, 5.07], [5.25, 8.89, 3.64]], "Lu": [[10.13, 4.06, 0.88], [0.76, 0.23, 5.71], [7.7, 10.82, 5.98], [5.0, 6.52, 0.67], [2.13, 6.13, 2.9], [10.03, 8.23, 5.06], [8.62, 1.05, 0.12]], "O": [[1.14, 4.33, 3.73], [2.61, 2.42, 5.46], [6.91, 5.37, 10.32], [3.24, 7.96, 2.57], [6.07, 4.72, 2.04], [9.21, 0.4, 7.71], [6.21, 3.15, 8.86], [5.73, 2.2, 2.02], [10.8, 2.13, 4.87], [9.89, 5.24, 9.52], [0.93, 1.48, 7.41], [6.11, 10.11, 7.98], [8.74, 3.28, 6.75], [9.04, 7.38, 0.2], [1.17, 0.62, 3.39], [9.69, 10.43, 4.75], [8.93, 8.47, 2.51], [3.84, 7.97, 5.38], [10.46, 6.48, 6.51], [5.22, 2.71, 4.67], [6.3, 1.53, 6.8], [8.55, 6.47, 4.83], [5.38, 7.08, 7.63], [0.87, 8.55, 1.24], [8.12, 0.72, 2.18], [10.13, 2.24, 9.9], [0.51, 3.98, 7.24], [0.65, 5.81, 1.15], [10.49, 0.6, 1.28], [2.3, 6.61, 6.88], [8.04, 3.16, 0.75], [0.57, 10.37, 9.62], [0.14, 6.93, 3.52], [3.86, 4.49, 7.39], [7.62, 5.61, 7.89], [4.56, 4.86, 10.16], [4.55, 10.56, 9.99], [3.68, 7.86, 10.5], [3.43, 5.01, 1.61], [6.4, 7.95, 10.26], [7.57, 4.19, 4.13], [4.22, 2.45, 0.1], [9.04, 5.62, 2.14], [3.14, 2.43, 2.7], [6.04, 6.81, 4.75], [9.67, 2.91, 2.72], [3.92, 1.62, 7.64], [0.58, 7.75, 9.2], [2.17, 2.29, 9.54], [1.96, 4.79, 9.21], [6.01, 4.88, 6.29], [5.74, 10.59, 5.05], [2.44, 10.65, 0.68], [3.68, 5.19, 4.25], [6.5, 1.31, 10.53], [6.04, 10.0, 1.45], [3.81, 10.64, 2.83], [1.31, 9.05, 4.51], [2.91, 10.58, 5.9], [3.01, 9.03, 8.31], [8.66, 7.85, 8.37], [8.0, 8.74, 5.95], [7.94, 1.69, 4.57], [1.18, 2.99, 0.99], [0.25, 9.26, 6.89], [6.47, 7.4, 2.03], [8.62, 9.9, 10.3]], "Ta": [[8.4, 6.34, 9.53], [1.64, 2.54, 3.87], [10.3, 7.24, 1.76]]}}, "density": {"method": "The volume that VASP's r²SCAN+rVV10 gave after the learned potential's quench.", "known_error": "It was 4% from the measured density (root mean square) in 45 oxide glasses and dense films.", "g_per_cm3": 9.38}, "thermal_conductivity": {"method": "Calculated by the harmonic theory of Allen and Feldman, in r²SCAN+rVV10 without spin, by our plane-wave PAW DFT code. That relaxed the cell's atoms again at its volume, to 0.003 eV/Å, and found its force constants by perturbation theory, at 500 eV and Γ. They were interpolated to 4×4×4 wavevectors, with the long-ranged forces of the Born charges. A mode's diffusivity sums its couplings to the others by the heat flux, and we gave that sum's delta function a Gaussian's standard deviation of 1.1 meV, which is four spacings of the lower half of the modes. The modes have Bose–Einstein statistics, and the structure is frozen at every temperature. Anharmonicity, the long free paths of sound waves, any electrons' heat and a film's interfaces are left out.", "known_error": "It usually reads low, and it failed its check on films. For about 55 bulk oxide glasses at room temperature, it gave a median 0.8 of the measured value, and 0.65 to 1.1 for eight in ten. About a quarter of those were measured as diffusivities, which we multiplied by our own heat capacities. For 19 oxide and nitride films the median was 0.8 too, but that range was 0.5 to 1.6, and it predicted the changes between one laboratory's films no better than assuming none. In–Zn and In–Ga–Zn oxides read 0.45 to 0.75, and no oxide of Hf or Zr could be checked. Other temperatures are nearly unchecked, and the cold values can be much lower still, as Si₃N₄'s was at 100 K.", "at_300_k_w_per_m_k": 0.865, "along_x_y_and_z_at_300_k_w_per_m_k": [0.925, 0.854, 0.817], "by_temperature_w_per_m_k": {"100 K": 0.438, "150 K": 0.598, "200 K": 0.717, "250 K": 0.804, "300 K": 0.865, "400 K": 0.942, "500 K": 0.984, "600 K": 1.01}}, "dielectric_response": {"method": "Perturbation theory in r²SCAN+rVV10 by our DFT code, on a shifted 2×2×2 mesh, with the ions' part from the harmonic modes at Γ. One soft mode can dominate that part in a cell.", "known_error": "These weren't themselves checked against measurements. In 356 oxide cells both constants were a median 2% above those of a method in VASP, whose static constant erred by about 25% against measured oxides. That one was 1.6 to 1.8 times too high for five of nine films with much La or Zr, and only 0.4 to 0.6 of the four highest measured constants, those of Nb₂O₅, SrTa₂O₆, LaLuO₃ and a bismuth borate.", "electronic_dielectric_constant": 4.4, "static_dielectric_constant": 21.2, "mean_born_charges_e": {"Hf": 5.08, "La": 4.23, "Lu": 3.83, "O": -2.53, "Ta": 5.8}}, "notes_on_the_results": {"remarks": ["1 of the 6 melts showed Bragg peaks at first, and ended amorphous only when cooled again, faster."]}, "run_times": ["r²SCAN+rVV10 relaxation, perturbation theory with a field and Allen–Feldman sums in our DFT code (102 atoms): 907 s on 16 vCPUs (AMD EPYC)."]}